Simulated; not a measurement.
{"material": "amorphous Si₀.₉Al₀.₁O₁.₆₇N₀.₁₉ on 4H-SiC", "family": "amorphous insulators on GaN and silicon carbide", "design": {"channel": "4H-SiC", "host": "Si", "guest": "Al", "share": 0.1, "nitrogen": 0.1}, "what": "one cell of amorphous Si₀.₉Al₀.₁O₁.₆₇N₀.₁₉", "formula": "Al4N8O68Si37", "method": "Quenched from the melt with the learned potential PET-MAD, which also gave the vibrations, and relaxed with its cell in r²SCAN (our DFT code). The gap with vibrations is from one snapshot, so its difference from the gap at rest is noisy. A gap is at Γ. It passes over one filled level for every 20 anions, and up to as many empty ones that are spread over fewer than ten atoms. The optical permittivity is from r²SCAN in VASP.", "check_against_measurements": {"summary": "Barriers for holes were compared with 18 photoemission values from three groups, mostly of simple oxides on GaN. A change of insulator within one group's values was 0.63 eV off, against 1.03 eV for predicting no change, but among the metal oxides alone it was hardly better than predicting no change. Barriers for electrons failed the same check (1.6 eV off, no better than no change), and oxynitrides, the interface's own dipole and the other properties are unchecked.", "properties": {"barrier for holes": {"bar": "missed, with an error in a change of 0.63 eV, where 0.5 was allowed and predicting no change gives 1.03", "least_change_taken_as_resolved": "0.65 eV"}}, "failed": {"barrier for electrons": "an error in a change of 1.63 eV, against a bar of 0.50 and 1.60 for predicting no change"}}, "known_limit": "Against 12 measured cases on GaN and SiC, ten of this method's conduction edges were within about 0.8 eV, as often high as low. MgO's was about 3 eV too low, and that of an oxide of Al and Ti 1.5 eV too high. So a change in the barrier for electrons between insulators was no better than predicting none.", "caveats": ["By our own rule, a cell is partly crystallised if its cations' strongest Bragg peak is over half a perfect crystal's. Glassy ones have 0.15 to 0.4 of it, and some lie between.", "The hybrid's gaps of these glasses can miss those of real films by about 2 eV either way. Silica's is 9.9 eV against a measured 8.9 (Afanas'ev and Stesmans, 2000), and MgO's barriers on GaN are 2.3 eV for holes and 0.1 for electrons, against a measured 1.2 and 2.8 (Supardan and colleagues, 2019)."], "quench_ps": 13.8, "partly_crystallised": false, "density_g_cm3": 2.201, "optical_permittivity_zz": 2.239, "gap_ev": {"r2scan": 4.674, "hse06": 5.666, "dielectric_dependent_pbe0": 8.322, "dielectric_dependent_pbe0_with_vibrations": 7.807}, "cations": {"Al": {"anions_around": 4.0, "median_bond_angstrom": 1.79}, "Si": {"anions_around": 3.973, "median_bond_angstrom": 1.627}}, "largest_force_left_ev_angstrom": 0.016, "structure_from_learned_potential": {"lattice_angstrom": [[12.129, 0.0, 0.0], [0.0, 12.129, 0.0], [0.0, 0.0, 12.129]], "sites_fractional": [["Si", 0.1333, 0.1446, 0.4057], ["O", 0.888, 0.7327, 0.7063], ["Si", 0.0845, 0.3095, 0.0711], ["O", 0.0435, 0.1096, 0.3116], ["O", 0.6405, 0.8257, 0.5344], ["O", 0.6576, 0.0119, 0.5226], ["O", 0.3882, 0.2715, 0.2299], ["Si", 0.9164, 0.3938, 0.2438], ["O", 0.566, 0.6411, 0.4549], ["Al", 0.3142, 0.7597, 0.0941], ["O", 0.5624, 0.4759, 0.6725], ["O", 0.59, 0.3226, 0.1913], ["O", 0.5142, 0.8992, 0.3737], ["N", 0.7859, 0.6418, 0.5259], ["Si", 0.728, 0.7942, 0.0162], ["O", 0.8599, 0.2427, 0.5457], ["O", 0.0752, 0.4308, 0.0144], ["O", 0.7629, 0.552, 0.7324], ["O", 0.3666, 0.493, 0.5245], ["O", 0.8502, 0.7299, 0.2553], ["O", 0.2232, 0.2212, 0.3506], ["O", 0.2908, 0.5107, 0.9104], ["O", 0.1422, 0.4976, 0.7513], ["O", 0.4362, 0.6658, 0.0097], ["O", 0.4303, 0.4401, 0.0938], ["Si", 0.0189, 0.5479, 0.9895], ["Si", 0.1774, 0.1469, 0.9039], ["O", 0.3948, 0.8749, 0.0164], ["Si", 0.4305, 0.8577, 0.7361], ["Si", 0.066, 0.4634, 0.6469], ["Si", 0.2441, 0.5445, 0.5044], ["O", 0.6424, 0.5068, 0.3032], ["Si", 0.4275, 0.4715, 0.6479], ["O", 0.5417, 0.9184, 0.1678], ["O", 0.9556, 0.5214, 0.2638], ["O", 0.2283, 0.2264, 0.8086], ["Si", 0.6782, 0.383, 0.2705], ["Si", 0.8547, 0.6524, 0.9799], ["O", 0.4341, 0.5574, 0.2997], ["O", 0.0185, 0.3395, 0.666], ["O", 0.9037, 0.5459, 0.9135], ["Si", 0.0319, 0.013, 0.7387], ["Si", 0.8274, 0.2509, 0.4154], ["O", 0.3628, 0.799, 0.6397], ["Si", 0.6592, 0.682, 0.5401], ["O", 0.91, 0.9473, 0.2536], ["N", 0.2865, 0.087, 0.9739], ["O", 0.0852, 0.2151, 0.9742], ["Si", 0.5264, 0.7065, 0.9199], ["N", 0.2252, 0.6173, 0.3838], ["Al", 0.298, 0.5565, 0.264], ["O", 0.2034, 0.8307, 0.0294], ["O", 0.2773, 0.6163, 0.131], ["Al", 0.2723, 0.9352, 0.9644], ["Si", 0.8486, 0.8332, 0.7822], ["Si", 0.1369, 0.7167, 0.3778], ["Si", 0.9509, 0.6481, 0.2183], ["Si", 0.6309, 0.5725, 0.7367], ["Si", 0.6475, 0.9295, 0.6322], ["N", 0.3779, 0.3589, 0.6993], ["O", 0.4595, 0.2401, 0.0301], ["Si", 0.3381, 0.2425, 0.7345], ["Si", 0.1988, 0.5765, 0.8436], ["Si", 0.3066, 0.6837, 0.6808], ["O", 0.1961, 0.2805, 0.1359], ["O", 0.8352, 0.1243, 0.3672], ["O", 0.7911, 0.3941, 0.1993], ["O", 0.9706, 0.9722, 0.4605], ["O", 0.0548, 0.7155, 0.2774], ["O", 0.1169, 0.0411, 0.8415], ["O", 0.1268, 0.818, 0.4592], ["N", 0.5227, 0.9585, 0.6945], ["O", 0.7097, 0.3056, 0.379], ["O", 0.6067, 0.6841, 0.6653], ["O", 0.2389, 0.6965, 0.7939], ["O", 0.3516, 0.954, 0.7969], ["O", 0.2404, 0.4276, 0.2815], ["Si", 0.519, 0.9166, 0.0373], ["O", 0.9213, 0.3304, 0.3613], ["O", 0.7395, 0.6625, 0.0502], ["Si", 0.5522, 0.6027, 0.327], ["Si", 0.8124, 0.8569, 0.241], ["O", 0.1059, 0.6215, 0.9258], ["O", 0.9387, 0.9321, 0.787], ["O", 0.5707, 0.7201, 0.2587], ["O", 0.3576, 0.1316, 0.6537], ["O", 0.3937, 0.5882, 0.7069], ["O", 0.984, 0.3158, 0.1583], ["O", 0.1434, 0.461, 0.5357], ["O", 0.963, 0.5458, 0.6328], ["O", 0.4411, 0.1567, 0.8285], ["O", 0.2217, 0.6479, 0.5878], ["O", 0.7619, 0.8737, 0.1182], ["O", 0.5168, 0.0395, 0.9858], ["O", 0.728, 0.893, 0.3393], ["Si", 0.4683, 0.3225, 0.1366], ["Si", 0.0937, 0.9409, 0.5057], ["O", 0.3674, 0.8005, 0.2264], ["N", 0.9582, 0.6388, 0.0804], ["Si", 0.849, 0.6159, 0.6444], ["N", 0.5988, 0.8185, 0.9748], ["Si", 0.6342, 0.9158, 0.4276], ["O", 0.9801, 0.1268, 0.6911], ["Si", 0.4266, 0.0546, 0.7366], ["Si", 0.4924, 0.83, 0.2573], ["Si", 0.9359, 0.0387, 0.3468], ["Al", 0.3588, 0.5421, 0.0298], ["N", 0.8255, 0.7798, 0.9125], ["O", 0.7397, 0.8981, 0.7214], ["O", 0.0721, 0.2022, 0.5089], ["O", 0.0958, 0.9476, 0.6389], ["Si", 0.2609, 0.3026, 0.2517], ["O", 0.5934, 0.6048, 0.864], ["O", 0.4613, 0.7673, 0.822], ["Si", 0.4211, 0.1326, 0.9669], ["Si", 0.9815, 0.2291, 0.6033], ["O", 0.1816, 0.0275, 0.4536]]}, "structure_after_r2scan": {"lattice_angstrom": [[12.309, 0.317, -0.224], [0.317, 11.832, -0.063], [-0.224, -0.063, 12.169]], "sites_fractional": [["Si", 0.1335, 0.1352, 0.4086], ["O", 0.8877, 0.7321, 0.7144], ["Si", 0.0844, 0.3141, 0.0705], ["O", 0.0414, 0.103, 0.3147], ["O", 0.6355, 0.8304, 0.5327], ["O", 0.646, 0.0216, 0.5311], ["O", 0.3847, 0.245, 0.2287], ["Si", 0.9051, 0.3926, 0.2275], ["O", 0.569, 0.6393, 0.4556], ["Al", 0.2884, 0.7856, 0.1142], ["O", 0.5727, 0.4685, 0.6679], ["O", 0.5768, 0.3265, 0.1956], ["O", 0.507, 0.9218, 0.3763], ["N", 0.7904, 0.6517, 0.5232], ["Si", 0.7269, 0.7996, 0.0173], ["O", 0.8681, 0.2632, 0.5396], ["O", 0.0957, 0.4448, 0.0328], ["O", 0.7775, 0.5409, 0.7169], ["O", 0.3758, 0.48, 0.5235], ["O", 0.8447, 0.7337, 0.2551], ["O", 0.2262, 0.2029, 0.3553], ["O", 0.2984, 0.5178, 0.9124], ["O", 0.1502, 0.5009, 0.7505], ["O", 0.479, 0.6239, 0.0106], ["O", 0.3919, 0.4341, 0.119], ["Si", 0.0344, 0.5614, 0.9931], ["Si", 0.1774, 0.1562, 0.896], ["O", 0.3849, 0.8553, 0.0171], ["Si", 0.4366, 0.8429, 0.7417], ["Si", 0.0775, 0.4656, 0.6433], ["Si", 0.2528, 0.5336, 0.5001], ["O", 0.6424, 0.52, 0.288], ["Si", 0.4385, 0.4612, 0.6479], ["O", 0.5243, 0.922, 0.1679], ["O", 0.9414, 0.5214, 0.2493], ["O", 0.2268, 0.2354, 0.8027], ["Si", 0.673, 0.3891, 0.2624], ["Si", 0.8653, 0.6627, 0.9786], ["O", 0.4342, 0.5539, 0.3069], ["O", 0.03, 0.3429, 0.6665], ["O", 0.9202, 0.5538, 0.914], ["Si", 0.0298, 0.0133, 0.7389], ["Si", 0.8306, 0.2626, 0.4101], ["O", 0.3675, 0.7919, 0.641], ["Si", 0.6627, 0.6843, 0.5374], ["O", 0.9002, 0.9488, 0.258], ["N", 0.2852, 0.0919, 0.9691], ["O", 0.0868, 0.2313, 0.9625], ["Si", 0.5436, 0.6852, 0.9211], ["N", 0.2297, 0.6059, 0.3782], ["Al", 0.3048, 0.5415, 0.2557], ["O", 0.1894, 0.8586, 0.0332], ["O", 0.2879, 0.6338, 0.1318], ["Al", 0.2691, 0.9374, 0.9537], ["Si", 0.8486, 0.8403, 0.7851], ["Si", 0.1363, 0.7064, 0.3805], ["Si", 0.947, 0.6529, 0.2153], ["Si", 0.647, 0.5637, 0.7279], ["Si", 0.6406, 0.932, 0.6353], ["N", 0.395, 0.3484, 0.7015], ["O", 0.4562, 0.2414, 0.0293], ["Si", 0.337, 0.2407, 0.734], ["Si", 0.2041, 0.583, 0.8424], ["Si", 0.3098, 0.6783, 0.6786], ["O", 0.183, 0.2631, 0.1473], ["O", 0.8345, 0.1302, 0.3699], ["O", 0.7789, 0.3883, 0.1867], ["O", 0.9694, 0.9728, 0.4647], ["O", 0.05, 0.7098, 0.2821], ["O", 0.1194, 0.0451, 0.8378], ["O", 0.1205, 0.8063, 0.4658], ["N", 0.5191, 0.9486, 0.7011], ["O", 0.7114, 0.3195, 0.3752], ["O", 0.6143, 0.6815, 0.6619], ["O", 0.2407, 0.701, 0.7875], ["O", 0.3531, 0.9432, 0.8025], ["O", 0.2475, 0.4142, 0.2856], ["Si", 0.5063, 0.9026, 0.0381], ["O", 0.9203, 0.3294, 0.3448], ["O", 0.7543, 0.6647, 0.0484], ["Si", 0.5464, 0.608, 0.3273], ["Si", 0.8018, 0.8645, 0.2448], ["O", 0.114, 0.6326, 0.9248], ["O", 0.9375, 0.9383, 0.788], ["O", 0.5491, 0.7301, 0.2654], ["O", 0.3462, 0.1226, 0.6557], ["O", 0.3982, 0.5789, 0.7085], ["O", 0.9725, 0.3212, 0.1358], ["O", 0.1552, 0.4537, 0.536], ["O", 0.975, 0.5534, 0.6225], ["O", 0.435, 0.1527, 0.829], ["O", 0.2288, 0.6421, 0.5821], ["O", 0.7493, 0.8827, 0.1216], ["O", 0.5039, 0.0266, 0.983], ["O", 0.7185, 0.9017, 0.3426], ["Si", 0.4549, 0.3146, 0.1447], ["Si", 0.0909, 0.9334, 0.5121], ["O", 0.3481, 0.8308, 0.2404], ["N", 0.9698, 0.6563, 0.08], ["Si", 0.8564, 0.6179, 0.6397], ["N", 0.5957, 0.8091, 0.9782], ["Si", 0.6273, 0.9278, 0.4303], ["O", 0.9799, 0.1305, 0.6852], ["Si", 0.4189, 0.0451, 0.7401], ["Si", 0.4753, 0.848, 0.2646], ["Si", 0.9347, 0.0396, 0.3501], ["Al", 0.3665, 0.5485, 0.0328], ["N", 0.8232, 0.7918, 0.915], ["O", 0.7389, 0.9055, 0.7216], ["O", 0.0748, 0.2029, 0.5077], ["O", 0.0929, 0.9381, 0.6448], ["Si", 0.2597, 0.2836, 0.2566], ["O", 0.6232, 0.5958, 0.8562], ["O", 0.4649, 0.7481, 0.8276], ["Si", 0.4156, 0.1318, 0.9664], ["Si", 0.9871, 0.2354, 0.6002], ["O", 0.1786, 0.0145, 0.462]]}, "run_times": ["r²SCAN and HSE06 on the channel's crystal in our DFT code (8 atoms): 8 s on 16 vCPUs (Intel Xeon).", "melt, quench and vibrations of the glass with PET-MAD, 6 runs (117 atoms): 2,857 to 3,039 s each on 4 vCPUs (AMD EPYC).", "r²SCAN relaxation of the glass in our DFT code, 6 runs (117 atoms): 100 to 266 s each on 16 vCPUs (AMD EPYC, Intel Xeon).", "levels of the glass in our DFT code, once with HSE06 and twice with dielectric-dependent PBE0, 6 runs (117 atoms): 205 to 927 s each on 16 vCPUs (AMD EPYC, Intel Xeon).", "melt and quench of the insulator on the channel with PET-MAD, 10 runs (291 atoms): 1,005 to 1,940 s each on 16 vCPUs (AMD EPYC, Intel Xeon).", "r²SCAN relaxation of the stack in our DFT code, 10 runs (387 atoms): 140 to 249 s each on 16 vCPUs (AMD EPYC, Intel Xeon)."]}